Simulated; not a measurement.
{"formula": "Fe3O4", "space_group": "Imma", "property": "magnetocrystalline anisotropy and orbital moments", "method": {"name": "r²SCAN with spin–orbit coupling, by second variation with a local stand-in for r²SCAN's exchange–correlation kernel in the spins' response", "program": "dft", "known_error": "On insulators with first-row d³ or high-spin d⁵ ions in our tests, it missed the measured anisotropy by up to 0.35 meV per magnetic atom."}, "notes": ["The finest k-mesh has 1,960 points, with 91 empty bands and a smearing of 0.1 eV.", "The remaining notes are on the crystal's structure and ground state.", "In our tests on oxides, the gap in r²SCAN with a U missed measured ones by 0.5 eV on average, and was about as often too wide as too narrow.", "r²SCAN+U can choose the wrong magnetic order, or give one to a crystal that really has none."], "caution": "Some of these results are doubtful; see the notes after them.", "structure": {"cell": {"a": 5.914, "b": 5.979, "c": 8.506}, "sites": [["Fe", "4a", 0, 0, 0], ["Fe", "4c", 0.25, 0.25, 0.25], ["Fe", "4e", 0, 0.25, 0.6309], ["O", "8h", 0, 0.0041, 0.2382], ["O", "8i", 0.2358, 0.25, 0.9982]], "relaxed_in": "r²SCAN+U (U = 2.5 eV on Fe)", "starting_structure": "a calculated one from the Materials Project"}, "values": {"anisotropy_constant_MJ_per_m3": null}, "ground_state": {"method": "r²SCAN+U", "program": "dft", "energy_above_hull_meV_per_atom": 0, "magnetic_order": "ferrimagnetic"}, "notes_on_the_results": {"notes": ["None of the figures below is given as a value, since r²SCAN loses the gap that the crystal has in its ground state.", "Spin–orbit coupling is added to the collinear state by second variation. In r²SCAN the spin moments within atomic spheres are Fe1 3.65, Fe2 3.61, Fe3 −3.57, O1 0.05, O2 0.07 μB. This calculation leaves out the U, so its moments and gap differ from the ground state's. The net spin moment gives μ₀M = 0.62 T.", "The easiest direction comes out as b. Spins along c cost 0.0130 meV per magnetic atom more, and along a, the hardest, 0.0285. The barrier between the first two is K = 0.083 MJ/m³, to within about 0.012 from the k-points and their smearing.", "Orbital moments within atomic spheres, in second variation, with the spins along b and then along c, and positive where parallel to the atom's spin: Fe1 0.030 and 0.031; Fe2 0.044 and 0.042; Fe3 0.014 and 0.015 μB.", "In the calculated order, spins are parallel out to 2.99 Å, and opposed in all of the Fe1–Fe3 pairs at 3.48 Å and in all of the Fe2–Fe3 pairs at 3.49 Å. An element's sites are numbered as they come in the structure. The real crystal's pattern can be another."]}, "run_times": {"this_property": ["r²SCAN single point with force-theorem magnetic anisotropy (14 atoms, 5×5×5 k-mesh, spin-polarised): 2.5 min on 4 vCPUs (AMD EPYC).", "r²SCAN single point with force-theorem magnetic anisotropy, 2 runs (14 atoms, 245 k-points, spin-polarised): 32 s and 90 s (1,960-point k-mesh for the non-self-consistent bands) on 16 vCPUs (AMD EPYC).", "pymatgen, Ewald sums of magnetic dipoles: 1 s on 4 vCPUs (AMD EPYC).", "Together these used 43 vCPU-minutes."]}}